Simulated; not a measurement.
{"formula": "Mg3V2O8", "space_group": "Cmce", "property": "lattice thermal conductivity", "of": {"temperature_K": 300}, "method": {"name": "the phonons' Boltzmann equation with three-phonon, four-phonon and isotope scattering, and wave-like tunnelling between branches, on forces from r²SCAN", "program": "The DFT code, phono3py 4.13 and FourPhonon 1.3, with our own scripts for the force constants", "known_error": "In our test of r²SCAN near 300 K on 44 crystals that are bonded in three dimensions, it lay typically 13% above single crystals' measured values and 50% above polycrystals', and one in ten was off by a factor of 2."}, "notes": ["The crystal is taken as perfectly ordered, and any mixing of its elements on one kind of site, as in a solid solution, would usually lower the conductivity, and greatly if their masses differ widely.", "The conductivity is a mean over directions, for the perfect lattice as it is at 0 K, whether or not that survives to this temperature.", "The force constants were fitted to the forces in 54 randomly displaced supercells, with Born charges found by perturbation theory with r²SCAN.", "The strongest bonds set the cubic forces' share, which says little of a loosely held atom.", "The carriers' medians are weighted by the heat that each mode carries, and that of the free path needn't be the product of the other two. These medians follow whichever modes still carry the heat, so more scattering can raise them.", "Branches are counted from the lowest at each wavevector.", "The phonons' mesh has 210 wavevectors, and a listed mode's share of the heat is that of all its equivalent wavevectors together. The modes nearest Γ also stand for the longer waves that the mesh misses, so their shares, and those of the lowest frequencies, depend on the mesh.", "Tunnelling between branches is in the conductivity, and is left out of the shares of the heat and of the medians. Tunnelling isn't calculated again for any figure in grains, with one isotope or without four-phonon scattering.", "The grains' walls are taken to scatter every phonon.", "Wavevectors q are in the reciprocal axes of the conventional cell.", "The remaining notes are on the crystal's structure and ground state.", "In our tests on thirteen oxides of pentavalent V, the gap in r²SCAN was from 13% narrower than the measured one to 30% wider, and more often wider."], "caution": "The crystal's structure or ground state is in some doubt; see the notes after the results.", "values": {"conductivity_W_per_m_K": 9.5, "conductivity_by_axis_W_per_m_K": {"a": 9.3, "b": 8.6, "c": 11}, "isotopically_pure_conductivity_W_per_m_K": 9.5, "conductivity_in_100_nm_grains_W_per_m_K": 6.0, "lattice_thermal_diffusivity_mm2_per_s": 3.5, "isochoric_heat_capacity_MJ_per_m3_K": 2.69, "heat_carriers": {"median_free_path_nm": 50, "median_speed_km_per_s": 4.2, "median_lifetime_ps": 11, "percent_of_heat_capacity_that_carries_half_the_heat": 0.66}, "frequency_below_which_heat_is_carried_cm-1": {"50%": 87, "90%": 204}, "percent_of_heat_by_frequency_cm-1": {"0 to 50": 20, "50 to 100": 42, "100 to 150": 21, "150 to 200": 6, "200 to 250": 4, "250 to 300": 2, "over 300": 4}, "percent_of_heat_by_branch": {"1": 24, "2": 31, "3": 21, "4": 5, "5": 4, "6": 1, "7 to 78": 15}, "modes_that_carry_the_most_heat": [{"branch": 2, "at": "q = (0, 1/3, 0)", "equivalent_wavevectors": 2, "frequency_cm-1": 42, "speed_km_per_s": 4.2, "lifetime_ps": 79, "percent_of_heat": 4.6}, {"branch": 1, "at": "q = (0, 0, 1/5)", "equivalent_wavevectors": 2, "frequency_cm-1": 34, "speed_km_per_s": 4.2, "lifetime_ps": 92, "percent_of_heat": 4.3}, {"branch": 3, "at": "q = (0, 1/3, 1/5)", "equivalent_wavevectors": 4, "frequency_cm-1": 96, "speed_km_per_s": 7.0, "lifetime_ps": 14, "percent_of_heat": 3.6}, {"branch": 2, "at": "q = (0, 0, 1/5)", "equivalent_wavevectors": 2, "frequency_cm-1": 38, "speed_km_per_s": 4.7, "lifetime_ps": 62, "percent_of_heat": 3.6}, {"branch": 2, "at": "q = (1/7, 1/3, 1/5)", "equivalent_wavevectors": 8, "frequency_cm-1": 69, "speed_km_per_s": 4.4, "lifetime_ps": 20, "percent_of_heat": 3.4}, {"branch": 2, "at": "q = (1/7, 0, 0)", "equivalent_wavevectors": 2, "frequency_cm-1": 39, "speed_km_per_s": 4.8, "lifetime_ps": 54, "percent_of_heat": 3.2}, {"branch": 1, "at": "q = (1/7, 1/3, 0)", "equivalent_wavevectors": 4, "frequency_cm-1": 56, "speed_km_per_s": 4.3, "lifetime_ps": 34, "percent_of_heat": 3.2}, {"branch": 3, "at": "q = (0, 1/3, 0)", "equivalent_wavevectors": 2, "frequency_cm-1": 78, "speed_km_per_s": 7.5, "lifetime_ps": 17, "percent_of_heat": 3.1}], "heat_capacity_weighted_anharmonic_linewidth_percent_of_frequency": 1.4, "cubic_forces_at_classical_thermal_displacements_percent_of_harmonic": 15, "four_phonon_percent_of_heat_carrying_phonons_scattering": 4, "tunnelling_percent_of_conductivity": 6}, "structure": {"cell": {"a": 6.031, "b": 11.438, "c": 8.29}, "sites": [["Mg", "4a", 0, 0, 0], ["Mg", "8e", 0.25, 0.1357, 0.25], ["V", "8f", 0, 0.1203, 0.6198], ["O", "8f", 0, 0.0025, 0.2459], ["O", "8f", 0, 0.2481, 0.7264], ["O", "16g", 0.2286, 0.1176, 0.5011]], "relaxed_in": "r²SCAN", "starting_structure": "a calculated one from the Materials Project"}, "ground_state": {"method": "r²SCAN", "program": "dft", "energy_above_hull_meV_per_atom": 0, "magnetic_order": "none"}, "notes_on_the_results": {"notes": ["The conductivity would be 4% higher without four-phonon scattering, and unchanged in the relaxation-time approximation.", "Our own correction for the longest sound waves, which phono3py's mesh samples poorly, gives 18% of the conductivity.", "A separate calculation of its harmonic spectrum, by frozen waves, found no imaginary mode at its own wavevectors.", "The remaining notes are on the crystal's structure and ground state.", "Learned potentials relaxed some other structures of this formula and put them higher, and DFT didn't calculate them, so one may still be lower."]}, "run_times": {"this_property": ["Drawing of randomly displaced supercells: 3 s on 4 vCPUs (Intel Xeon).", "r²SCAN single point, 58 runs: from 10 s (78 atoms, 4 k-points) to 3.0 min (130 atoms, 4 k-points) on 16 vCPUs, summing to 33 min.", "r²SCAN DFPT permittivity and Born charges with their ground state (26 atoms, 45 k-points): 2.2 min on 16 vCPUs (AMD EPYC).", "phono3py and FourPhonon, phonon Boltzmann transport with three-phonon scattering and randomly sampled four-phonon processes, after a fit of force constants to given forces (26 atoms, 210 three-phonon q-points): 3.9 min on 16 vCPUs (Intel Xeon).", "Together these used 10 vCPU-hours."]}}